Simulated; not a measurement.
{"material": "amorphous SiO₂/largely crystalline HfO₂ with an oxide layer of Tm, at 10.9×10¹⁴ cations/cm²", "family": "thinner and thicker dipole layers between amorphous silica and largely crystalline hafnia", "design": {"dopant": "Tm", "codopant": null, "share": 50, "cations": 12}, "added_cations_1e14_per_cm2": {"Tm": 10.88}, "method": "Learned potentials made this structure. NEP89 quenched the two films, and PET-MAD relaxed them, and then, with every mass set to 25 u, melted the middle of the stack at 5000 K, held it at 3200 K for 4.5 ps, cooled it to 1400 K in 9 ps and then to 100 K, and relaxed it. r²SCAN in our DFT code at 500 eV (PAW, Γ point, dipole correction) then relaxed it for up to 12 steps, towards 0.12 eV/Å. Atoms tagged 0 stayed where the potentials put them, and those tagged 2 moved as one body. The undoped stacks' and crystalline oxides' values were calculated beforehand in our DFT code, with the same PAW files. A threshold shift is the vacuum step of a blank, which is the same stack with a layer of HfO₂, less this stack's. The learned potential is poor for open 4f shells, so it melted Lu in place of Tm, and only the DFT relaxation tells the two apart. There Tm is trivalent, with its 4f electrons held in the core, so their levels are left out of the gap. The blank's layer has as many cations as this one. What HSE06 adds to the blank is taken from a blank with eight. No cell was tested for whether bonds still join the silica to the hafnia.", "check_against_measurements": "At this dose the method failed its check. With La, Al and Y, mean shifts from the blank were 0.37 V off, where predicting no shift gives 0.29, though the three came out in the measured order. From the stack with no layer, which wasn't the check's zero, they were 0.20 V off. The measured values were interpolated or scaled from other doses, and the other elements and quantities are unchecked at this one. No measured shift was compared for Tm.", "limits": "There is no silicon channel, gate metal or fixed charge, and the layer was put at the interface by hand. The potentials have no explicit long-range electrostatics. PET-MAD's energies favour large dipoles more than r²SCAN's do, so it probably exaggerates differences between layers. The slab's free faces can set its gap. The melt's height is fixed by an assumed volume for each oxide, which the added thickness mostly repeats.", "note": "This is one small glass. Its step scatters from glass to glass by 0.6 to 1.2 V, depending on the layer, so only the mean of many is a prediction. A state's shares are as our DFT code divides it among the atoms, and another division would give other shares.", "caution": "Some of these results are doubtful; see the notes after them.", "zero_of_the_shifts": "The blank only adds HfO₂ to HfO₂, which should shift nothing, yet its vacuum step lies 0.41 ± 0.05 V from that of the stack with no layer, for an unknown cause. So the zero of these shifts is unsure by about that much, and those from the blank were mostly more negative than the measured ones. This layer's mean shift is negative from the blank and positive from the stack with no layer, so the calculation doesn't show which way it moves a threshold.", "threshold_shift_of_all_cells_V": {"mean": -0.392, "standard_error": 0.08, "cells": 128, "mean_from_the_stack_with_no_layer": 0.018}, "r2SCAN": {"vacuum_step_hafnia_less_silica_eV": -0.795, "slab_gap_eV": 3.717, "highest_filled_state_shares": {"Si": 0.03, "O": 0.96, "Hf": 0.0, "Tm": 0.01}, "lowest_empty_state_shares": {"Si": 0.01, "O": 0.49, "Hf": 0.23, "Tm": 0.27}, "threshold_shift_V": 0.056, "largest_force_left_eV_per_angstrom": 0.394, "dopants": {"Tm": {"effective_coordination_number": 5.63, "oxygen_bond_angstrom": 2.232, "share_of_its_oxygens_on_Si": 0.33, "share_of_its_oxygens_on_Hf": 0.69}}, "Si_O_Si_bridges": 42, "oxygens_on_one_Si": 13, "O_O_bonds": 0}, "structure_from_the_learned_potentials": {"cell_angstrom": [10.5, 10.5, 31.0], "elements": "Si O O Si Si Si Si O O Si Si O Si O O O O O O Si O O Si O O O O Si O Si O Si O O O O O O Si O O O Si O Si O Si Si O Si O Si Si O O Si O O O O O O O Si O Si O O O O O O O O O O Hf O O O O O O Hf Hf O Hf Hf Hf Hf O Hf O O Hf Hf Hf O O O O O O Hf Hf O O O O O O O Hf O O Hf O O O O O Hf O Hf O O O O O O O Hf O Hf O Hf Hf O O O Hf O Hf Hf O O Tm O Tm Tm O O O O O O O Tm Tm Tm O Tm O Tm O Tm Tm O O O Tm O O Tm", "tags": "111001111100101010001101100110101000101010111000011100101001101101110101111211211211111112111211211121221121112122111221211122121221121121112211111111111111111111111111111111", "positions_angstrom": [[10.092, 1.609, 13.048], [4.672, 5.084, 9.958], [4.146, 7.728, 9.937], [3.596, 3.694, 6.407], [5.059, 10.08, 8.227], [2.857, 5.74, 13.234], [4.803, 0.726, 13.252], [1.486, 6.371, 16.172], [2.452, 9.793, 19.65], [1.733, 8.531, 12.525], [6.963, 6.134, 7.994], [6.933, 4.547, 8.285], [9.81, 9.733, 10.952], [4.485, 0.013, 5.016], [4.436, 10.237, 14.53], [4.47, 0.942, 7.531], [1.132, 2.008, 12.477], [0.477, 1.61, 7.674], [4.698, 9.013, 7.079], [1.615, 8.083, 6.866], [3.644, 1.89, 13.165], [10.225, 5.865, 9.126], [4.222, 6.594, 6.36], [2.145, 6.017, 9.998], [8.036, 3.731, 10.553], [10.227, 4.294, 7.016], [6.672, 10.283, 8.394], [4.509, 9.096, 10.968], [3.261, 2.987, 10.751], [5.058, 1.201, 6.014], [2.401, 4.214, 13.028], [3.952, 9.093, 5.615], [10.074, 10.427, 9.524], [4.401, 7.62, 5.079], [2.312, 8.982, 5.657], [0.42, 6.954, 6.793], [3.869, 2.748, 19.05], [8.428, 6.353, 7.292], [4.349, 3.533, 9.552], [5.656, 6.439, 7.102], [0.544, 8.75, 11.445], [4.059, 3.789, 7.955], [2.571, 2.774, 12.253], [0.359, 4.617, 11.313], [7.235, 3.277, 9.263], [4.502, 2.638, 5.563], [7.608, 0.792, 7.495], [0.862, 3.185, 7.491], [8.03, 2.126, 8.366], [7.332, 7.668, 10.771], [1.719, 6.954, 13.215], [0.886, 5.007, 9.88], [9.959, 5.845, 7.532], [2.048, 3.235, 6.391], [8.494, 8.781, 10.84], [10.395, 0.1, 7.928], [7.011, 7.115, 9.299], [1.39, 3.783, 8.918], [3.802, 5.15, 5.759], [4.372, 10.042, 9.647], [3.176, 8.829, 11.944], [8.996, 0.065, 7.065], [1.435, 1.576, 19.241], [3.672, 6.288, 10.324], [0.916, 9.347, 7.667], [2.354, 7.381, 17.156], [5.73, 2.702, 9.688], [5.937, 8.245, 11.457], [6.688, 1.162, 6.178], [5.007, 10.444, 11.903], [2.917, 7.122, 7.275], [7.598, 6.446, 11.819], [4.181, 2.613, 21.666], [9.494, 0.266, 20.973], [7.438, 0.082, 19.169], [6.85, 0.234, 25.983], [9.682, 1.714, 16.471], [5.712, 3.196, 16.223], [8.78, 6.01, 24.343], [6.368, 7.984, 14.328], [4.042, 0.004, 21.987], [10.044, 3.97, 23.602], [7.676, 1.007, 16.185], [5.288, 3.682, 20.132], [2.345, 2.439, 17.736], [1.592, 3.513, 21.294], [3.23, 1.104, 20.41], [5.829, 6.569, 21.173], [0.326, 2.302, 22.594], [5.378, 5.811, 24.853], [9.516, 2.933, 21.14], [5.708, 2.266, 23.118], [8.971, 3.636, 16.088], [3.69, 9.402, 24.811], [2.688, 8.021, 20.471], [10.447, 5.883, 23.065], [7.717, 7.589, 23.637], [9.509, 5.424, 18.825], [7.395, 7.201, 19.413], [0.076, 5.667, 21.023], [6.762, 4.812, 25.827], [6.838, 5.14, 14.277], [0.482, 7.511, 24.107], [5.61, 9.853, 24.793], [9.339, 7.076, 20.126], [6.664, 8.276, 21.972], [7.524, 2.677, 23.894], [6.31, 6.059, 23.089], [6.59, 2.031, 21.227], [1.845, 8.829, 16.54], [2.102, 2.474, 23.728], [6.177, 9.445, 16.929], [2.854, 0.545, 23.556], [6.176, 7.881, 24.963], [8.481, 8.968, 15.308], [7.917, 6.85, 15.157], [0.77, 8.57, 21.174], [6.496, 0.266, 23.176], [4.736, 4.097, 23.83], [9.181, 7.497, 22.153], [3.624, 6.542, 25.355], [3.045, 4.136, 22.66], [9.449, 2.702, 18.577], [0.408, 10.2, 19.698], [8.659, 9.268, 24.254], [10.003, 0.802, 23.698], [2.073, 7.148, 18.747], [9.015, 2.398, 25.933], [6.912, 4.937, 20.575], [1.951, 5.636, 23.321], [4.57, 1.288, 24.38], [8.228, 1.775, 19.971], [3.636, 1.114, 16.901], [8.292, 0.926, 24.814], [3.382, 7.66, 22.33], [10.338, 9.33, 22.96], [8.416, 4.053, 25.028], [6.751, 2.85, 18.829], [1.556, 0.783, 21.792], [4.26, 5.187, 21.223], [2.574, 7.669, 24.111], [1.569, 9.6, 23.859], [0.212, 3.943, 19.818], [6.655, 9.904, 15.031], [6.292, 1.187, 13.831], [3.978, 5.807, 14.389], [8.98, 4.731, 12.093], [5.25, 5.182, 18.534], [7.408, 4.909, 18.399], [5.557, 7.666, 18.074], [3.927, 7.107, 16.89], [6.737, 6.286, 16.757], [1.215, 1.908, 16.192], [9.045, 2.869, 13.153], [10.031, 1.034, 14.57], [9.889, 8.548, 19.003], [1.383, 9.365, 13.871], [8.446, 9.301, 17.599], [5.689, 1.283, 17.674], [4.985, 5.161, 16.208], [10.035, 0.188, 17.773], [5.734, 6.511, 12.984], [4.734, 7.956, 20.013], [2.456, 0.093, 15.437], [1.341, 4.178, 18.079], [10.348, 5.166, 16.815], [6.038, 10.111, 21.061], [9.323, 7.077, 16.668], [9.593, 0.405, 12.054], [3.824, 6.17, 11.981], [7.27, 2.972, 14.781], [9.538, 6.28, 14.167], [4.844, 0.41, 19.485], [0.297, 7.841, 15.056]]}, "structure_after_r2SCAN": {"cell_angstrom": [10.5, 10.5, 31.0], "elements": "Si O O Si Si Si Si O O Si Si O Si O O O O O O Si O O Si O O O O Si O Si O Si O O O O O O Si O O O Si O Si O Si Si O Si O Si Si O O Si O O O O O O O Si O Si O O O O O O O O O O Hf O O O O O O Hf Hf O Hf Hf Hf Hf O Hf O O Hf Hf Hf O O O O O O Hf Hf O O O O O O O Hf O O Hf O O O O O Hf O Hf O O O O O O O Hf O Hf O Hf Hf O O O Hf O Hf Hf O O Tm O Tm Tm O O O O O O O Tm Tm Tm O Tm O Tm O Tm Tm O O O Tm O O Tm", "tags": "111001111100101010001101100110101000101010111000011100101001101101110101111211211211111112111211211121221121112122111221211122121221121121112211111111111111111111111111111111", "positions_angstrom": [[10.296, 1.585, 13.025], [4.748, 5.076, 9.917], [4.255, 7.723, 9.908], [3.596, 3.694, 6.407], [5.059, 10.08, 8.227], [3.001, 5.67, 13.182], [5.072, 0.62, 13.232], [1.75, 6.097, 16.061], [2.812, 9.339, 19.564], [1.85, 8.496, 12.507], [6.963, 6.134, 7.994], [6.933, 4.547, 8.285], [9.924, 9.717, 10.947], [4.485, 0.013, 5.016], [4.725, 10.032, 14.427], [4.47, 0.942, 7.531], [1.368, 1.896, 12.54], [0.477, 1.61, 7.674], [4.698, 9.013, 7.079], [1.615, 8.083, 6.866], [3.924, 1.832, 13.181], [10.254, 5.87, 9.128], [4.222, 6.594, 6.36], [2.231, 6.052, 9.874], [8.107, 3.749, 10.529], [10.227, 4.294, 7.016], [6.672, 10.283, 8.394], [4.608, 9.084, 10.939], [3.371, 2.96, 10.763], [5.058, 1.201, 6.014], [2.562, 4.124, 13.064], [3.952, 9.093, 5.615], [10.148, 10.442, 9.534], [4.401, 7.62, 5.079], [2.312, 8.982, 5.657], [0.42, 6.954, 6.793], [4.184, 2.305, 19.006], [8.428, 6.353, 7.292], [4.412, 3.52, 9.535], [5.656, 6.439, 7.102], [0.643, 8.704, 11.44], [4.059, 3.789, 7.955], [2.788, 2.687, 12.288], [0.543, 4.68, 11.32], [7.278, 3.286, 9.262], [4.502, 2.638, 5.563], [7.608, 0.792, 7.495], [0.862, 3.185, 7.491], [8.03, 2.126, 8.366], [7.425, 7.698, 10.717], [1.877, 6.906, 13.197], [0.965, 5.045, 9.848], [9.959, 5.845, 7.532], [2.048, 3.235, 6.391], [8.578, 8.818, 10.82], [10.395, 0.1, 7.928], [7.046, 7.167, 9.253], [1.39, 3.783, 8.918], [3.802, 5.15, 5.759], [4.355, 10.041, 9.638], [3.285, 8.837, 11.935], [8.996, 0.065, 7.065], [1.805, 1.104, 19.16], [3.749, 6.287, 10.256], [0.916, 9.347, 7.667], [2.658, 7.048, 17.058], [5.785, 2.693, 9.685], [6.029, 8.21, 11.441], [6.688, 1.162, 6.178], [5.185, 10.428, 11.828], [2.917, 7.122, 7.275], [7.753, 6.462, 11.711], [4.572, 2.192, 21.57], [9.945, -0.088, 20.958], [7.81, -0.349, 19.186], [7.232, -0.24, 25.922], [9.917, 1.342, 16.615], [6.402, 3.112, 16.298], [9.161, 5.536, 24.281], [6.637, 7.781, 14.249], [4.431, -0.439, 21.906], [10.426, 3.496, 23.54], [7.941, 0.725, 16.219], [5.536, 3.457, 19.958], [2.628, 2.103, 17.704], [1.891, 3.112, 21.226], [3.605, 0.67, 20.332], [5.877, 6.234, 21.322], [0.666, 1.813, 22.494], [5.759, 5.336, 24.791], [9.827, 2.534, 21.101], [6.08, 1.796, 23.037], [9.216, 3.408, 16.203], [4.072, 8.928, 24.749], [3.008, 7.581, 20.407], [10.817, 5.412, 22.988], [8.098, 7.114, 23.575], [9.622, 4.961, 18.733], [7.711, 7.197, 18.987], [0.264, 5.245, 20.932], [7.144, 4.338, 25.765], [7.092, 4.945, 14.084], [0.864, 7.037, 24.045], [5.992, 9.379, 24.731], [9.26, 6.533, 20.067], [7.088, 7.797, 21.86], [7.905, 2.203, 23.832], [6.679, 5.59, 23.052], [7.003, 1.493, 21.224], [2.194, 8.525, 16.496], [2.483, 1.999, 23.666], [6.443, 9.16, 16.844], [3.236, 0.071, 23.494], [6.557, 7.407, 24.901], [8.784, 8.701, 15.244], [8.141, 6.602, 15.052], [1.28, 8.213, 21.238], [6.877, -0.208, 23.114], [5.117, 3.623, 23.768], [9.566, 7.07, 22.092], [4.005, 6.068, 25.293], [3.376, 3.604, 22.645], [9.755, 2.247, 18.531], [0.765, 9.706, 19.656], [9.04, 8.794, 24.193], [10.384, 0.328, 23.636], [2.393, 6.774, 18.648], [9.396, 1.923, 25.871], [7.109, 4.921, 20.358], [2.332, 5.162, 23.259], [4.952, 0.814, 24.318], [8.571, 1.318, 19.984], [4.034, 1.028, 16.694], [8.674, 0.452, 24.752], [3.906, 7.147, 22.28], [10.719, 8.842, 22.933], [8.798, 3.579, 24.966], [7.067, 2.427, 18.887], [1.989, 0.384, 21.734], [4.446, 4.754, 21.14], [2.955, 7.195, 24.049], [1.95, 9.126, 23.797], [0.471, 3.574, 19.8], [6.979, 9.67, 14.994], [6.576, 1.017, 13.821], [4.196, 5.702, 14.265], [9.128, 4.781, 12.052], [5.46, 4.664, 18.311], [7.646, 4.211, 17.873], [5.837, 7.374, 17.992], [4.213, 6.74, 16.78], [6.953, 5.976, 16.604], [1.45, 1.38, 16.252], [9.312, 2.883, 13.006], [10.009, 1.127, 14.561], [10.182, 8.004, 19.186], [1.508, 9.29, 13.881], [8.748, 8.767, 17.665], [6.015, 0.943, 17.638], [5.235, 4.876, 16.003], [10.337, -0.308, 17.781], [5.901, 6.38, 12.863], [5.051, 7.597, 19.97], [2.802, -0.212, 15.421], [1.605, 3.812, 18.042], [10.652, 4.903, 16.819], [6.403, 9.646, 20.954], [9.586, 6.782, 16.582], [9.77, 0.368, 12.074], [3.896, 6.14, 11.906], [7.77, 2.697, 14.671], [9.756, 6.11, 14.02], [5.182, -0.061, 19.355], [0.498, 7.632, 15.013]]}, "notes_on_the_results": {"known_limit": "Where our DFT code holds a lanthanide's 4f shell in the core, it uses pslibrary's PAW files with an added f projector. That projector was set by agreement with VASP, so a repeat in VASP isn't wholly independent. "}, "run_times": ["melt and quench of 2 cells with the learned potential PET-MAD, 64 runs (174 atoms): 3,238 to 5,021 s each on 4 vCPUs (AMD EPYC).", "r²SCAN relaxation in our DFT code, 128 runs (174 atoms): 156 to 1,093 s each on 16 vCPUs (AMD EPYC, Intel Xeon).", "HSE06 single point in our DFT code, 4 runs (174 atoms): 609 to 1,750 s each on 16 vCPUs (AMD EPYC, Intel Xeon)."]}